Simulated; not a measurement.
{"formula": "KLu(CO3)2", "space_group": "C2/c", "property": "electric field gradients and quadrupole couplings", "method": {"name": "r²SCAN", "program": "dft", "known_error": "In our tests on 74 crystals, 83 quadrupole couplings of various elements lay typically 10% from the measured ones, and within 25% four times in five, though small ones can be far off."}, "notes": ["The gradients are for atoms at rest. Vzz is the tensor's principal value of largest size. A coupling is the size of eQVzz/h, for the isotope's tabulated quadrupole moment Q (Stone, IAEA, INDC(NDS)-0833, 2021). A site's number counts its element's sites in the structure's order.", "Spin–orbit coupling is left out, which can move the gradients at and beside Lu. In our tests it moved some heavy elements' by next to nothing, and Bi's in Bi₂Se₃ by over half.", "The remaining notes are on the crystal's structure and ground state.", "The gap in r²SCAN is typically 20 to 30% too narrow, by our tests."], "caution": "Some of these results are doubtful; see the notes after them.", "values": {"sites": {"K": {"Vzz_1e21_V_per_m2": 0.94, "asymmetry": 0.3, "Vzz_axis": "along b", "isotope": "39K", "quadrupole_coupling_size_MHz": 1.38, "highest_NQR_line_MHz": 0.698}, "Lu": {"Vzz_1e21_V_per_m2": -10.2, "asymmetry": 0.85, "isotope": "175Lu", "quadrupole_coupling_size_MHz": 859, "highest_NQR_line_MHz": 170}, "C": {"Vzz_1e21_V_per_m2": 2.85, "asymmetry": 0.24}, "O1": {"Vzz_1e21_V_per_m2": 12.4, "asymmetry": 0.59, "isotope": "17O", "quadrupole_coupling_size_MHz": 7.69, "highest_NQR_line_MHz": 2.18}, "O2": {"Vzz_1e21_V_per_m2": -13.0, "asymmetry": 0.91, "isotope": "17O", "quadrupole_coupling_size_MHz": 8.06, "highest_NQR_line_MHz": 2.16}, "O3": {"Vzz_1e21_V_per_m2": 11.1, "asymmetry": 0.89, "isotope": "17O", "quadrupole_coupling_size_MHz": 6.9, "highest_NQR_line_MHz": 1.86}}}, "structure": {"cell": {"a": 8.33, "b": 9.412, "c": 6.841, "beta": 110.12}, "sites": [["K", "4e", 0, 0.1202, 0.25], ["Lu", "4e", 0, 0.5926, 0.25], ["C", "8f", 0.2294, 0.374, 0.2506], ["O", "8f", 0.0813, 0.3811, 0.1008], ["O", "8f", 0.173, 0.2317, 0.7301], ["O", "8f", 0.2351, 0.022, 0.6206]], "relaxed_in": "r²SCAN", "starting_structure": "a calculated one from the Materials Project"}, "ground_state": {"method": "r²SCAN", "program": "dft", "energy_above_hull_meV_per_atom": 0, "magnetic_order": "none"}, "notes_on_the_results": {"notes": ["Where the asymmetry is near 1, Vzz's sign and axis say little."]}, "run_times": {"this_property": ["r²SCAN single point with electric field gradients (20 atoms, 160 k-points): 15 s on 16 vCPUs (Intel Xeon)."]}}